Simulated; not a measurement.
{"material": "amorphous Si₆₄C₂₆O₁₀ at 2.358 g/cm³", "nominal_atomic_percent": {"C": 26.0, "O": 10.0, "Si": 64.0}, "how_its_cells_were_made": "Learned potentials (NEPs) cooled 6 melts of about 100 atoms (starting temperature 3100 to 3600 K) at 6.8 to 32 K/ps, at the stated density. Of several coolings of each, the amorphous one of lowest energy was annealed by the learned potential PET-MAD. The amorphous ones were 5 from the NEP fitted to PBEsol. VASP, in r²SCAN+rVV10 without spin, then relaxed each glass's atoms at 0 K. Springs hindered gas molecules from forming while it was hot, and O from bonding to C or H. The density is an input. So fast a quench leaves far more dangling bonds than a real film has, and the composition may really crystallise or unmix.", "remarks": ["Some of these results are doubtful; see the notes after them."], "cell": "Number 1 of 5. One cell's values scatter about the glass's.", "atoms_in_the_cell": {"C": 26, "O": 10, "Si": 64}, "structure": {"method": "A learned potential's quench, last relaxed in r²SCAN+rVV10 by our DFT code.", "cubic_cell_side_angstrom": 11.692, "positions_angstrom": {"C": [[4.55, 0.42, 10.79], [1.38, 4.82, 2.36], [3.97, 11.14, 5.98], [0.65, 7.47, 3.73], [7.77, 9.76, 10.34], [2.98, 2.14, 0.99], [3.85, 3.48, 3.45], [10.04, 1.09, 5.9], [5.37, 7.34, 0.58], [7.93, 11.38, 0.85], [5.68, 1.34, 2.18], [6.0, 10.5, 8.09], [0.4, 8.27, 10.63], [3.56, 9.26, 10.72], [2.23, 7.39, 1.15], [10.82, 6.97, 1.3], [11.56, 2.39, 3.62], [0.67, 5.2, 11.11], [3.7, 4.96, 0.55], [10.18, 5.08, 3.43], [1.31, 4.87, 5.08], [2.66, 9.24, 3.88], [3.79, 6.45, 3.46], [3.17, 3.57, 10.03], [2.73, 0.71, 3.54], [3.03, 6.76, 9.94]], "O": [[9.89, 9.51, 0.52], [5.28, 10.33, 1.18], [2.8, 11.01, 1.05], [0.61, 0.7, 1.5], [5.78, 4.79, 9.85], [6.63, 10.58, 3.36], [5.84, 7.91, 9.41], [5.66, 2.93, 11.6], [0.5, 9.47, 1.66], [9.28, 7.76, 3.66]], "Si": [[7.86, 11.56, 10.54], [6.3, 6.2, 7.0], [9.12, 11.66, 6.98], [11.23, 8.66, 0.58], [8.27, 9.56, 0.33], [0.74, 2.89, 7.76], [2.21, 8.04, 11.11], [2.24, 6.96, 8.16], [9.12, 6.26, 0.59], [0.17, 4.2, 3.65], [2.9, 0.61, 9.77], [2.95, 3.82, 1.84], [6.45, 4.27, 8.39], [4.17, 7.61, 6.77], [3.93, 6.58, 1.48], [4.46, 1.71, 3.6], [6.39, 9.39, 4.5], [1.59, 8.55, 2.48], [0.76, 8.92, 8.83], [10.64, 2.73, 9.38], [5.87, 0.38, 9.35], [4.68, 4.94, 4.22], [2.78, 3.63, 5.15], [9.83, 2.21, 4.54], [4.77, 1.69, 0.53], [6.37, 11.32, 1.92], [9.91, 5.58, 6.92], [11.2, 1.89, 1.79], [9.21, 4.28, 1.94], [1.43, 1.65, 4.59], [1.32, 8.52, 5.16], [4.69, 7.73, 10.56], [7.44, 2.46, 2.51], [3.05, 2.57, 8.45], [6.87, 10.96, 6.44], [9.14, 4.52, 4.92], [6.93, 9.09, 8.96], [9.15, 6.21, 9.85], [2.1, 2.36, 11.06], [0.72, 5.16, 6.89], [3.07, 10.89, 4.5], [6.94, 5.53, 4.81], [8.93, 4.23, 8.64], [5.19, 0.87, 5.79], [10.59, 6.9, 3.16], [0.12, 0.93, 6.48], [8.27, 7.31, 7.89], [4.09, 10.62, 0.1], [4.13, 8.09, 4.4], [4.32, 9.96, 7.37], [7.61, 7.55, 3.61], [2.8, 10.07, 9.16], [11.43, 6.55, 10.21], [2.53, 5.16, 10.71], [7.05, 7.63, 1.25], [11.69, 3.37, 11.4], [2.23, 0.66, 1.77], [4.75, 4.1, 10.92], [8.94, 1.06, 1.62], [5.31, 2.2, 7.79], [11.14, 10.75, 7.95], [1.91, 6.02, 3.76], [9.81, 0.53, 9.29], [0.81, 6.04, 1.1]]}}, "density": {"method": "It's an input.", "g_per_cm3": 2.36}, "pressure": {"method": "The static pressure at that density, in r²SCAN+rVV10 by our DFT code.", "known_error": "It was within 1.5 GPa of VASP's in 19 films. It depends on the quench, and isn't a prediction of a deposited film's stress.", "gpa": -4.0}, "thermal_conductivity": {"method": "Calculated by the harmonic theory of Allen and Feldman, in r²SCAN+rVV10 without spin, by our plane-wave PAW DFT code. That relaxed the cell's atoms again at its volume, to 0.003 eV/Å, and found its force constants by perturbation theory, at 500 eV and the k-point (¼, ¼, ¼). They were interpolated to 4×4×4 wavevectors. The long-ranged forces of the Born charges are left out in this cell, where the filled and empty levels at that k-point, which may be a defect's, lie within 0.5 eV, and the levels there are smeared by 0.05 eV. A mode's diffusivity sums its couplings to the others by the heat flux, and we gave that sum's delta function a Gaussian's standard deviation of 1.3 meV, which is four spacings of the lower half of the modes. The modes have Bose–Einstein statistics, and the structure is frozen at every temperature. Anharmonicity, the long free paths of sound waves, any electrons' heat and a film's interfaces are left out.", "known_error": "It failed its check, and can read far too low. For 17 films of silicon nitride, silicon and carbon at room temperature, it gave a median 0.7 of the measured value, and 0.4 to 1.0 for eight in ten. It told them apart no better than one constant does. Hydrogenated silicon came out at a third of the measured value, and a bulk diamond-like carbon at under a tenth. Three carbon films read 0.8 to 1.5 at room temperature, and 0.4 to 0.9 at 100 K.", "cautions": ["Some of these results are doubtful; see the notes after them."], "at_300_k_w_per_m_k": 0.714, "along_x_y_and_z_at_300_k_w_per_m_k": [0.737, 0.73, 0.676], "by_temperature_w_per_m_k": {"100 K": 0.367, "150 K": 0.521, "200 K": 0.616, "250 K": 0.675, "300 K": 0.714, "400 K": 0.76, "500 K": 0.784, "600 K": 0.797}, "notes_on_the_results": {"cautions": ["In this cell, halving or doubling the Gaussian changes the value at 100 K by 15%."]}}, "notes_on_the_results": {"remarks": ["1 of the 6 melts ended with crystallites or stacked layers, and is left out."]}, "run_times": ["r²SCAN+rVV10 relaxation, perturbation theory and Allen–Feldman sums in our DFT code (100 atoms): 632 s on 16 vCPUs (AMD EPYC)."]}